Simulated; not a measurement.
{"formula": "Y5Ir2Sn", "space_group": "I4/mcm", "property": "Bader charges", "method": {"name": "r²SCAN, with Bader's analysis of the density", "program": "our DFT code", "known_error": "In our tests on over 100 crystals, our DFT code's and VASP's mean charges of an element differed by 0.01 e in the median, and by about 0.3 e at most, in perchlorates, where our DFT code's match a calculation with all the electrons."}, "notes": ["Sites are numbered by element in the order of the structure's list, and are given only where an element's atoms differ by 0.05 e or more.", "A Bader charge is not an oxidation state: in a salt it's usually smaller, and in an alloy it also counts how the atoms share the space.", "Our own script averages the atoms' charges, and gives any maximum of the density on a bond between two like atoms of a non-metal or metalloid to those atoms.", "The values leave out spin–orbit coupling."], "caution": "Some of these results are doubtful; see the notes after them.", "structure": {"cell": {"a": 7.731, "c": 13.682}, "sites": [["Y", "4c", 0, 0, 0], ["Y", "16l", 0.1596, 0.6596, 0.1337], ["Ir", "8h", 0.3609, 0.8609, 0], ["Sn", "4a", 0, 0, 0.25]], "relaxed_in": "r²SCAN", "starting_structure": "a calculated one from the Alexandria database"}, "values": {"mean_charges_e": null}, "ground_state": {"method": "r²SCAN", "program": "our DFT code", "energy_above_hull_meV_per_atom": 27, "magnetic_order": "ferromagnetic", "kind_of_order_is_decided_in_this_method": false}, "notes_on_the_results": {"notes": ["A run for this analysis departs from the ground state's: a moment differs by 0.42 μB. So one of the two isn't converged, or they are in different states. For that reason its figures, which follow, don't count as the crystal's values.", "Bader charges, in e, as each element's mean: Y +1.47, Ir −2.52 and Sn −2.32.", "Where an element's atoms differ, their charges by site are: Y1 +1.53 and Y2 +1.46.", "The atoms' regions have mean volumes, in Å³, of: Y 18.4, Ir 33.5 and Sn 45.4.", "The remaining notes are on the crystal's structure and ground state.", "The magnetic order is undecided, since the lowest states are too close to rank with confidence. DFT often gives a metal weak moments that the real one lacks, so this one's may not be real."]}, "run_times": {"this_property": ["Our DFT code, r²SCAN single point with Bader charges (16 atoms, 245 k-points, spin-polarised): 57 s on 16 vCPUs (Intel Xeon)."]}}